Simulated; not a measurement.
{"formula": "RbBa3SbO6", "space_group": "R-3c", "property": "electric field gradients and quadrupole couplings", "method": {"name": "r²SCAN", "program": "dft", "known_error": "In our tests on 74 crystals, 83 quadrupole couplings of various elements lay typically 10% from the measured ones, and within 25% four times in five, though small ones can be far off."}, "notes": ["The gradients are for atoms at rest. Vzz is the tensor's principal value of largest size. A coupling is the size of eQVzz/h, for the isotope's tabulated quadrupole moment Q (Stone, IAEA, INDC(NDS)-0833, 2021).", "Spin–orbit coupling is left out, which can move the gradients at and beside Sb. In our tests it moved some heavy elements' by next to nothing, and Bi's in Bi₂Se₃ by over half.", "The remaining notes are on the crystal's structure and ground state.", "The gap in r²SCAN is typically 20 to 30% too narrow, by our tests."], "structure": {"cell": {"a": 10.171, "c": 13.217}, "sites": [["Rb", "6a", 0, 0, 0.25], ["Ba", "18e", 0.3572, 0, 0.25], ["Sb", "6b", 0, 0, 0], ["O", "36f", 0.0197, 0.1745, 0.4134]], "relaxed_in": "r²SCAN", "starting_structure": "a guess, made by putting other elements into another crystal's structure, and relaxing or resizing it with learned potentials"}, "values": {"sites": {"Rb": {"Vzz_1e21_V_per_m2": -19.5, "asymmetry": 0.0, "isotope": "87Rb", "quadrupole_coupling_size_MHz": 62.8, "highest_NQR_line_MHz": 31.4}, "Ba": {"Vzz_1e21_V_per_m2": -19.8, "asymmetry": 0.01, "isotope": "137Ba", "quadrupole_coupling_size_MHz": 113, "highest_NQR_line_MHz": 56.4}, "Sb": {"Vzz_1e21_V_per_m2": 0.57, "asymmetry": 0.0, "Vzz_axis": "along c", "isotope": "121Sb", "quadrupole_coupling_size_MHz": 7.52, "highest_NQR_line_MHz": 2.25}, "O": {"Vzz_1e21_V_per_m2": 8.66, "asymmetry": 0.2, "isotope": "17O", "quadrupole_coupling_size_MHz": 5.36, "highest_NQR_line_MHz": 1.59}}}, "ground_state": {"method": "r²SCAN", "program": "dft", "energy_above_hull_meV_per_atom": 0, "magnetic_order": "none"}, "notes_on_the_results": {"notes": ["By Löwdin's projections, Sb's p orbital along the axis of Vzz holds 0.63 electrons, and the two across it 0.61 each on average. These counts move charge from anions to cations, so they compare only between sites with like neighbours, and to about 0.03 electron. In our tests an imbalance of under 0.2 electron followed the gradient poorly."]}, "run_times": {"this_property": ["r²SCAN single point with electric field gradients (22 atoms, 108 k-points): 22 s on 4 vCPUs (Intel Xeon).", "r²SCAN single point (22 atoms, 108 k-points): 36 s on 4 vCPUs (Intel Xeon).", "Together these used 3.9 vCPU-minutes."]}}